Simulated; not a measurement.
{"formula": "Ba2CaTeO6", "space_group": "Fm-3m", "property": "Seebeck coefficient against doping and temperature", "of": {"carriers": "holes"}, "method": {"name": "Boltzmann equation at a constant relaxation time, on r²SCAN's bands with spin–orbit coupling", "program": "The DFT code and BoltzTraP2 26.3.1", "known_error": "In our only tests with gaps over 1 eV in r²SCAN, on three oxides and TiCoSb, whose gaps reach 2.2 eV, it fell short of all 14 measured coefficients, typically by a third."}, "notes": ["BoltzTraP2 interpolated the bands from 216 k-points that symmetry leaves distinct, and misses further points near the edges by about 1 meV.", "Each mass is that of one parabolic band with as many holes and the same conductivity or Seebeck coefficient.", "While one sign of carrier conducts, the coefficient depends on how the relaxation time changes with energy, and not on its length. The second set of values has scattering in proportion to the density of states, which in doped crystals missed measurements by more, nearly always falling short, and sometimes had the wrong sign.", "Doping only moves the Fermi level in the static crystal's bands, which is crude at 10²¹ per cm³. Phonon drag and polarons are left out, and whether the crystal can be so doped or so heated isn't calculated.", "The remaining notes are on the crystal's structure and ground state.", "The gap in r²SCAN is typically 20 to 30% too narrow, by our tests."], "caution": "Some of these results are doubtful; see the notes after them.", "structure": {"cell": {"a": 8.41}, "sites": [["Ba", "8c", 0.25, 0.25, 0.25], ["Ca", "4a", 0, 0, 0], ["Te", "4b", 0.5, 0.5, 0.5], ["O", "24e", 0.2705, 0, 0]], "relaxed_in": "r²SCAN", "starting_structure": "a calculated one from the Open Quantum Materials Database"}, "values": {"net_doping_per_cm3": [1e+18, 1e+19, 1e+20, 1e+21], "seebeck_coefficient_microvolt_per_K": {"300 K": [758, 560, 363, 174], "600 K": [824, 626, 428, 230], "900 K": [857, 658, 460, 261]}, "seebeck_coefficient_with_scattering_by_density_of_states_microvolt_per_K": {"300 K": [700, 502, 310, 146], "600 K": [796, 597, 400, 208], "900 K": [836, 638, 439, 243]}, "conductivity_over_relaxation_time_1e18_per_ohm_m_s": {"300 K": [0.011, 0.11, 1.1, 11], "600 K": [0.01, 0.1, 1.0, 10], "900 K": [0.0091, 0.091, 0.91, 8.9]}, "fermi_level_below_the_valence_band_top_eV": {"300 K": [-0.16, -0.1, -0.04, 0.04], "600 K": [-0.37, -0.26, -0.14, -0.01], "900 K": [-0.61, -0.43, -0.25, -0.06]}, "conductivity_mass_in_electron_masses": {"300 K": [2.5, 2.5, 2.5, 2.6], "600 K": [2.7, 2.7, 2.7, 2.8], "900 K": [3.1, 3.1, 3.1, 3.2]}, "seebeck_mass_in_electron_masses": {"300 K": [7.8, 7.8, 7.8, 7.6], "600 K": [6.5, 6.5, 6.5, 6.2], "900 K": [5.5, 5.5, 5.5, 5.4]}, "highest_power_factor_over_relaxation_time_1e10_W_per_m_K2_s": {"300 K": 33, "600 K": 54, "900 K": 61}, "doping_at_that_power_factor_per_cm3": {"300 K": 1e+21, "600 K": 1e+21, "900 K": 1e+21}, "seebeck_coefficient_at_that_power_factor_microvolt_per_K": {"300 K": 174, "600 K": 230, "900 K": 261}, "gap_of_these_bands_eV": 4.18}, "ground_state": {"method": "r²SCAN", "program": "dft", "energy_above_hull_meV_per_atom": 0, "magnetic_order": "none"}, "notes_on_the_results": {"notes": ["The bands have a gap of 4.18 eV, against a gap of 4.17 eV without spin–orbit coupling.", "Within 0.3 eV of their top, the valence bands have maxima at Γ (one valley, shared by 2 bands) and at Γ (one valley, 0.02 eV lower).", "The highest power factor is sought among the dopings of 10¹⁷ to 10²¹ per cm³ that give the coefficient the carriers' own sign, and leave the Fermi level within 0.5 eV of the gap. At 300, 600 and 900 K it is still rising at one of those limits.", "The remaining notes are on the crystal's structure and ground state.", "The crystal's relaxation began in space group C2/m with 10 atoms in the primitive cell, and ended within 0.03 Å of the higher symmetry of space group Fm-3m."]}, "run_times": {"this_property": ["r²SCAN+SOC single point with band energies, 3 runs (10 atoms, 4×4×4 k-mesh): from 11 s (bands at 5 k-points) to 27 s (bands at 155 k-points) on 16 vCPUs (Intel Xeon), summing to 59 s.", "BoltzTraP2, band interpolation and Boltzmann transport (10 atoms, 12 bands, 216 irreducible k-points): 10 s on 4 vCPUs (AMD EPYC).", "BoltzTraP2, band interpolation and search for valleys (10 atoms, 12 bands, 216 irreducible k-points): 5 s on 4 vCPUs (AMD EPYC).", "Together these used 17 vCPU-minutes."]}}